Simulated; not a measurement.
{"formula": "ZnNi(CN)4", "space_group": "P4_2/mcm", "property": "surface energy and band edges", "of": {"face": "(1 0 0)", "termination": "half a plane of Zn, with 2 N at 1.10 Å beneath it as cut"}, "method": {"name": "r²SCAN on a slab, with HSE06 for the band edges that are marked so", "program": "dft", "known_error": "In our tests on ten faces, ionisation energies were on average 0.4 eV off in HSE06 and 0.8 in r²SCAN, and up to 1.1 and 1.7 too low (MgO), and seven faces' affinities 0.3 and 0.4 eV off on average, and up to 0.9 and 1.2; the surface energy is untested."}, "notes": ["The cut leaves half of one plane on each side, and a face that ends in a whole plane can have very different values.", "The cut breaks 5.9 Zn–N (1.95 Å) bonds per nm², for the two new faces together.", "The slab is bare and stoichiometric. A learned potential (PET-OMat) chose its cut and starting positions, from which r²SCAN relaxed it, with its middle held. A reconstruction may have been missed.", "The remaining notes are on the crystal's structure and ground state.", "The gap in r²SCAN is typically 20 to 30% too narrow, by our tests."], "caution": "Some of these results are doubtful; see the notes after them.", "values": {"surface_energy_J_per_m2": null, "ionisation_energy_eV": 7.07, "electron_affinity_eV": 3.64, "ionisation_energy_hse06_eV": 8.42, "electron_affinity_hse06_eV": 3.14, "gap_at_face_eV": 3.43, "tensile_surface_stress_averaged_over_directions_N_per_m": -0.4, "outer_atoms_move_out_from_slab_middle_A": {"Zn": -0.28}}, "structure": {"cell": {"a": 5.231, "c": 12.982}, "sites": [["Zn", "2b", 0, 0, 0.25], ["Ni", "2c", 0.5, 0.5, 0], ["C", "8o", 0.3242, 0.3242, 0.0989], ["N", "8o", 0.2108, 0.2108, 0.1603]], "relaxed_in": "r²SCAN", "starting_structure": "a calculated one from the Open Quantum Materials Database", "slab": {"atoms": 120, "thickness_A": 15.7, "surface_cell": {"a": 10.46, "b": 14.0, "gamma": 68.1}}}, "ground_state": {"method": "r²SCAN", "program": "dft", "energy_above_hull_meV_per_atom": 239, "magnetic_order": "none"}, "notes_on_the_results": {"notes": ["Relaxed in a learned potential, the crystal would itself distort in this face's cell. That may have lowered the surface energy by up to 0.04 J/m², so it isn't given as a value. The slab's free planes may have distorted too, so its other values are less sure.", "Relaxing moves N atoms by up to 3.3 Å, so the values are of a face that has rearranged, and may no longer end as it was cut.", "The surface energy isn't converged with thickness: a thinner slab gives 0.43 J/m².", "The gap at the face isn't converged with thickness: a thinner slab's is at most 3.02 eV."]}, "run_times": {"this_property": ["The learned potential PET-OMat, first guess at the structure, which DFT may not use (20 atoms): 9 s on 4 vCPUs (Intel Xeon).", "The learned potential PET-OMat, screening and relaxations of candidate slabs, 5 runs: from 3.0 min (at most 128 atoms, 1 face) to 15 min (at most 128 atoms, 12 faces) on 16 vCPUs (Intel Xeon), summing to 42 min.", "r²SCAN relaxation in a fixed cell, 7 runs (cell with vacuum): from 25 s (60 atoms, 4 k-points, 5 steps) to 11 min (200 atoms, 9 k-points, 9 steps) on 16 vCPUs (Intel Xeon), summing to 25 min.", "r²SCAN single point, 20 runs: from 20 s (120 atoms, 4 k-points, cell with vacuum) to 8.8 min (100 atoms, 40 k-points, cell with vacuum) on 16 vCPUs, summing to 53 min.", "r²SCAN single point, 4 runs: from 13 s (20 atoms, 42 k-points) to 45 s (20 atoms, 48 k-points) on 4 vCPUs (Intel Xeon), summing to 1.9 min.", "r²SCAN single point with band energies, 3 runs (cell with vacuum): from 2.0 min (120 atoms, 4 k-points, bands at 10 k-points) to 20 min (200 atoms, 16 k-points, bands at 14 k-points) on 16 vCPUs (Intel Xeon), summing to 25 min.", "r²SCAN single point with band energies, 2 runs (20 atoms, bands at 1 k-point): 8 s (16 k-points) and 21 s (18 k-points) on 4 vCPUs (Intel Xeon).", "HSE06 single point with band energies (20 atoms, 16 k-points, bands at 2 k-points): 19 s on 16 vCPUs (Intel Xeon).", "HSE06 single point, 3 runs (cell with vacuum): from 2.0 min (60 atoms, 3 k-points) to 20 min (120 atoms, 4 k-points) on 16 vCPUs (Intel Xeon), summing to 25 min.", "Together these used 45 vCPU-hours.", "These runs were for 7 cuts of its faces together."]}}